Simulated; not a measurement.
{"formula": "CuAlSeS", "space_group": "Cc", "property": "lattice thermal conductivity", "of": {"temperature_K": 300}, "method": {"name": "the phonons' Boltzmann equation with three-phonon, four-phonon and isotope scattering, and wave-like tunnelling between branches, on forces from r²SCAN", "program": "The DFT code, phono3py 4.13 and FourPhonon 1.3, with our own scripts for the force constants", "known_error": "In our test of r²SCAN near 300 K on 44 crystals that are bonded in three dimensions, it lay typically 13% above single crystals' measured values and 50% above polycrystals', and one in ten was off by a factor of 2."}, "notes": ["Se and S are ordered here on sites with like surroundings, over which a real sample may mix them at random. The conductivity is the ordered model's. Scattering by disorder is left out, so the disordered alloy's may be several times lower, above all where it mixes unlike masses.", "The conductivity is a mean over directions, for the perfect lattice as it is at 0 K, whether or not that survives to this temperature.", "The force constants were fitted to the forces in 178 randomly displaced supercells, with Born charges found by perturbation theory with r²SCAN.", "The strongest bonds set the cubic forces' share, which says little of a loosely held atom.", "The carriers' medians are weighted by the heat that each mode carries, and that of the free path needn't be the product of the other two. These medians follow whichever modes still carry the heat, so more scattering can raise them.", "Branches are counted from the lowest at each wavevector.", "The phonons' mesh has 1,458 wavevectors, and a listed mode's share of the heat is that of all its equivalent wavevectors together. The modes nearest Γ also stand for the longer waves that the mesh misses, so their shares, and those of the lowest frequencies, depend on the mesh.", "Tunnelling between branches is in the conductivity, and is left out of the shares of the heat and of the medians.", "The grains' walls are taken to scatter every phonon. The values by axis within one grain have the bulk crystal's tunnelling.", "Wavevectors q are in the reciprocal axes of the conventional cell. After ≡ comes the shortest equivalent one.", "The remaining notes are on the crystal's structure and ground state.", "r²SCAN puts Cu's and Ag's filled d levels too high, so such a compound's gap is typically 0.6 to 1.1 eV too narrow, and can close."], "values": {"conductivity_W_per_m_K": 5.7, "conductivity_by_axis_W_per_m_K": {"a": 5.8, "b": 5.1, "c": 6.2}, "principal_conductivities_W_per_m_K": [5.1, 5.8, 6.3], "isotopically_pure_conductivity_W_per_m_K": 5.8, "conductivity_in_100_nm_grains_W_per_m_K": 2.4, "conductivity_by_axis_within_one_100_nm_grain_W_per_m_K": {"a": 2.4, "b": 2.2, "c": 2.5}, "frequency_below_which_heat_is_carried_in_100_nm_grains_cm-1": {"50%": 47, "90%": 138}, "percent_of_heat_by_the_lowest_three_branches_in_100_nm_grains": 80, "lattice_thermal_diffusivity_mm2_per_s": 3.1, "isochoric_heat_capacity_MJ_per_m3_K": 1.86, "heat_carriers": {"median_free_path_nm": 170, "median_speed_km_per_s": 2.6, "median_lifetime_ps": 58, "percent_of_heat_capacity_that_carries_half_the_heat": 0.33}, "frequency_below_which_heat_is_carried_cm-1": {"50%": 35, "90%": 64}, "percent_of_heat_by_frequency_cm-1": {"0 to 20": 21, "20 to 40": 40, "40 to 60": 27, "60 to 80": 5, "80 to 100": 2, "100 to 120": 1, "120 to 140": 1, "over 140": 4}, "percent_of_heat_by_branch": {"1": 42, "2": 34, "3": 15, "4": 1, "5": 1, "6": 0, "7 to 24": 6}, "modes_that_carry_the_most_heat": [{"branch": 1, "at": "q = (1/9, 1/9, −1/9)", "equivalent_wavevectors": 4, "frequency_cm-1": 20, "speed_km_per_s": 3.1, "lifetime_ps": 180, "percent_of_heat": 3.5}, {"branch": 1, "at": "q = (1/9, 0, −1/9)", "equivalent_wavevectors": 2, "frequency_cm-1": 15, "speed_km_per_s": 2.6, "lifetime_ps": 380, "percent_of_heat": 3.2}, {"branch": 2, "at": "q = (1/9, 0, 0)", "equivalent_wavevectors": 2, "frequency_cm-1": 15, "speed_km_per_s": 2.6, "lifetime_ps": 370, "percent_of_heat": 3.2}, {"branch": 3, "at": "q = (1/9, 0, 0)", "equivalent_wavevectors": 2, "frequency_cm-1": 35, "speed_km_per_s": 5.7, "lifetime_ps": 66, "percent_of_heat": 2.6}, {"branch": 2, "at": "q = (1/9, 0, −1/9)", "equivalent_wavevectors": 2, "frequency_cm-1": 16, "speed_km_per_s": 2.7, "lifetime_ps": 290, "percent_of_heat": 2.6}, {"branch": 1, "at": "q = (1/9, 1/9, 0)", "equivalent_wavevectors": 4, "frequency_cm-1": 19, "speed_km_per_s": 3.0, "lifetime_ps": 130, "percent_of_heat": 2.4}, {"branch": 1, "at": "q = (0, 1/9, 0)", "equivalent_wavevectors": 2, "frequency_cm-1": 11, "speed_km_per_s": 2.3, "lifetime_ps": 450, "percent_of_heat": 2.3}, {"branch": 2, "at": "q = (0, 1/9, 0)", "equivalent_wavevectors": 2, "frequency_cm-1": 17, "speed_km_per_s": 3.5, "lifetime_ps": 170, "percent_of_heat": 2.0}], "heat_capacity_weighted_anharmonic_linewidth_percent_of_frequency": 2.4, "cubic_forces_at_classical_thermal_displacements_percent_of_harmonic": 20, "four_phonon_percent_of_heat_carrying_phonons_scattering": 11, "tunnelling_percent_of_conductivity": 2}, "structure": {"cell": {"a": 7.699, "b": 7.698, "c": 6.584, "beta": 125.29}, "sites": [["Cu", "4a", 0, 0.1403, 0], ["Al", "4a", 0.0209, 0.3812, 0.5003], ["Se", "4a", 0.1401, 0.1245, 0.7501], ["S", "4a", 0.1361, 0.3801, 0.2506]], "relaxed_in": "r²SCAN", "starting_structure": "a calculated one from the Open Quantum Materials Database"}, "ground_state": {"method": "r²SCAN", "program": "dft", "energy_above_hull_meV_per_atom": 5, "magnetic_order": "none"}, "notes_on_the_results": {"notes": ["The direction of the lowest principal value lies along b.", "The conductivity would be 12% higher without four-phonon scattering, and unchanged in the relaxation-time approximation.", "Our own correction for the longest sound waves, which phono3py's mesh samples poorly, gives 17% of the conductivity.", "Tunnelling isn't calculated again for the mean values without four-phonon scattering, with one isotope of each element and in grains, but is held at 0.10 W/(m K).", "By the fitted force constants, the lowest optical mode at Γ is 73 cm⁻¹, moving the atoms mostly along a, with 67% of its kinetic energy on Cu and 23% on Se; and the lowest mode of the waves that double the cell, at the zone-boundary point q = (1, 0, 0) ≡ (0, 1, 0), is 59 cm⁻¹, with 60% of its kinetic energy on Cu and 37% on Se.", "A separate calculation of its harmonic spectrum, by frozen waves, found no imaginary mode at its own wavevectors."]}, "run_times": {"this_property": ["Drawing of randomly displaced supercells: 1 s on 4 vCPUs (Intel Xeon).", "r²SCAN single point, 74 runs: from 10 s (40 atoms, 12 k-points) to 29 s (40 atoms, 24 k-points) on 16 vCPUs, summing to 18 min.", "r²SCAN single point, 108 runs: from 12 s (24 atoms, 12 k-points) to 42 s (32 atoms, 12 k-points) on 4 vCPUs (AMD EPYC), summing to 45 min.", "r²SCAN DFPT permittivity and Born charges with their ground state (8 atoms, 100 k-points, further k-points of its own for the field's response): 33 s on 16 vCPUs (AMD EPYC).", "phono3py and FourPhonon, phonon Boltzmann transport with three-phonon scattering and randomly sampled four-phonon processes, after a fit of force constants to given forces (8 atoms, 1,458 three-phonon q-points): 6.2 min on 16 vCPUs (AMD EPYC).", "Together these used 9.5 vCPU-hours."]}}